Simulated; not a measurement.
{"formula": "RbCrP2Se5S2", "space_group": "C2", "property": "band gap and magnetic moments under pressure", "method": {"name": "r²SCAN+rVV10, from cells of slightly less and more volume with the shape and atoms relaxed, at 0 K", "program": "dft", "known_error": "In our tests of r²SCAN on nine mostly stiff crystals without moments, the gap's dE/d ln V was on average 1.0 eV from the measured one and its dE/dP 7 meV per GPa, though a soft crystal's error per GPa can be many times that, and those tests say nothing of a magnet's slopes."}, "notes": ["The remaining notes are on the crystal's structure and ground state.", "Without a U, the gap in r²SCAN+rVV10 of a compound with moments on an open d shell can be several times too narrow.", "r²SCAN+rVV10 can choose the wrong magnetic order, or give one to a crystal that really has none."], "caution": "Some of these results are doubtful; see the notes after them.", "structure": {"cell": {"a": 9.025, "b": 9.764, "c": 6.689, "beta": 99.22}, "sites": [["Rb", "2a", 0, 0, 0], ["Cr", "2b", 0, 0.5901, 0.5], ["P", "4c", 0.2024, 0.2504, 0.5785], ["Se", "2b", 0, 0.1069, 0.5], ["Se", "4c", 0.1491, 0.6204, 0.2112], ["Se", "4c", 0.1818, 0.7667, 0.6836], ["S", "4c", 0.1488, 0.4227, 0.7172]], "relaxed_in": "r²SCAN+rVV10", "starting_structure": "a calculated one from the Open Quantum Materials Database"}, "values": {"gap_slope_with_pressure_meV_per_GPa": null, "gap_slope_with_log_volume_eV": null, "least_direct_gap_slope_with_log_volume_eV": 0.76, "log_moment_slope_with_log_volume": 0.12, "hydrostatic_bulk_modulus_GPa": 20.3}, "ground_state": {"method": "r²SCAN+rVV10", "program": "dft", "energy_above_hull_meV_per_atom": 1, "band_gap_eV": 1.8, "magnetic_order": "antiferromagnetic"}, "notes_on_the_results": {"notes": ["With 2% less and more volume (steps of 0.02 in ln V), and the shape and atoms relaxed, in the same magnetic order, the pressure changes by +0.44 and −0.38 GPa, which is a bulk modulus of 20.3 GPa. Each 1% of volume changes a by 0.15%, b by 0.28% and c by 0.58%, and the angles too.", "The r²SCAN+rVV10 gap changes by −24 meV when squeezed and by +14 meV when stretched. Those make no single slope, as the bottom of the conduction bands moves to another k-point when squeezed. The squeezed side alone gives a dE/d ln V of 1.22 eV and the stretched side 0.69, and neither counts as a result.", "The least direct gap changes by −15 meV when squeezed and by +15 meV when stretched, so its dE/d ln V is 0.76 eV and its dE/dP is −37.2 meV per GPa.", "The integral of the spin density's size, which is 0.33 μB per atom, changes by −0.24% when squeezed and by +0.23% when stretched, so d ln m/d ln V is 0.12.", "A slope of under 1 eV in the volume is within the method's error, so even its sign is unsure."]}, "run_times": {"this_property": ["r²SCAN+rVV10 relaxation in a fixed cell, 9 runs (22 atoms, 72 k-points, spin-polarised): from 61 s (5 steps) to 2.4 min (6 steps) on 16 vCPUs, summing to 15 min.", "r²SCAN+rVV10 single point with band energies, 3 runs (22 atoms, 72 k-points, spin-polarised): from 79 s (bands at 41 k-points) to 3.3 min (bands at 75 k-points) on 16 vCPUs (Intel Xeon), summing to 6.4 min.", "Together these used 5.6 vCPU-hours."]}}